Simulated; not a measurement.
{"fragment": "Co(CH3C(O)CHC(CH2)O)(acac)", "formula": "CoC10H13O4", "abbreviations": {"acac": "acetylacetonate, C5H7O2"}, "face": "CoSi₂(111)", "about": "Part of a network of reactions for the thermal atomic layer deposition of CoSi2 on itself. The slab was cut from the crystal at rev-vdW-DF2's lattice (a = 5.349 Å), and is 10.7 Å thick, with its lowest 50% of atoms held and Si outermost. In rev-vdW-DF2 it had the lowest surface energy of 18 endings of 9 low-index faces that aren't polar, each in its smallest cell, at chemical potentials midway between those of the film's equilibria with its two neighbouring solids. In rev-vdW-DF2's tests of this slab with Cl, CO and an adatom, a finer k-mesh than the energies' moved an energy of adsorption by up to 0.02 eV (1.6%), a wider cell (where the site was the same) by 0.01 eV (1.2%), and more held layers by 0.09 eV (7.5%), where the percentages are of those energies' mean size.", "method": "Plane-wave PAW DFT. rev-vdW-DF2 made the structures and vibrations, from starts that learned potentials proposed, and r²SCAN+rVV10, optB88-vdW and RPBE are single points on those structures. optB88-vdW is close kin to rev-vdW-DF2, so their agreement shows little, and RPBE has no dispersion, so it binds large fragments too weakly. A star marks what is adsorbed. Each fragment is alone in its cell on a clean face, where a film that grows is crowded and rough. Energies are electronic, with no zero-point energy unless they say so. The slab is Co48Si96, with its lowest 72 atoms held, in a cell of 1.49 nm² by 30 Å, with a dipole correction. Its k-mesh is 2×2 shifted for structures and 3×3 shifted for energies, which are extrapolated from a Gaussian smearing of 0.2 eV. Each energy had a search for lower electronic states. rev-vdW-DF2's also tested for a magnet, and the other methods have spin only where it found one. Free molecules and solids were relaxed in rev-vdW-DF2 too, in cells and meshes of their own, and each method has one cutoff for them and the slab. Atoms count as bonded within 1.22 times the sum of their covalent radii plus 0.1 Å, and hollows of different stacking aren't told apart. Wavenumbers are with the slab held still, so by the reduced mass the stretch of a bond to one of its atoms is too low, by up to about half where that atom is much the lighter.", "search": "The learned potential PET-MAD relaxed 112 starts, which were made by docking it at random sites. It then tried 96 changes to the lowest. Another learned potential relaxed 144 more starts. DFT relaxed 6 of the proposed structures. Its state came from none of those searches' starts, but from a second search or a saddle's descent.", "known_errors": ["Against 9 binding energies of H, O and small molecules on Ru, Rh and Ir, derived from measurements, the mean absolute error was 0.33 eV (29% of the mean size) in rev-vdW-DF2, 0.49 (43%) in r²SCAN+rVV10, 0.33 (29%) in optB88-vdW and 0.29 (25%) in RPBE. In rev-vdW-DF2, all of them were too strong. RPBE's error is mostly that of NH₃ and two alkanes, which it binds too weakly or not at all. In rev-vdW-DF2, 7 differences between them of over 0.2 eV (0.61 on average) were 25% off, and 100% had the right sign. So rev-vdW-DF2 missed our pass mark (0.2 eV and 25%, with differences under 50% off and 85% right in sign). Trends between faces are barely tested. No measured case had a halogen, a precursor or a large ligand, or was on Mo or a compound.", "In all 26 whole reactions that were checked against tabulated enthalpies (of metal halides, carbonyls and RuO₄), all four methods put the way from the gaseous precursor to the film too far uphill, by a mean 1.6 to 1.9 eV a molecule (47% to 57% of the mean size). Their spread doesn't show this error, and how it's shared among the steps is unknown.", "A random 75 early fragments were searched again, about three times as hard and from another seed. In rev-vdW-DF2 that found a state over 0.1 eV lower (3% of a mean formation energy) in 6 of them, by at most 0.8 eV. The larger ones among them had had about 50 to 65 starts on PET-MAD, where later ones have 112."], "first_starts_that_became_something_else_on_PET-MAD": {"Co(CH3C(O)CH(C(CH3)(O))OC(CH3)CHC(CH2)O)*": 1, "Co(CH3C(O)CHC(CH2)O)* + acac*": 1, "Co(CH3C(O)CHC(CH3)OCH(C(CH2)(O))C(CH3)O)*": 1, "Co(acac)* + CH3C(O)CHC(CH2)O*": 1, "others": 1}, "formation_energy_eV": {"reaction": "Co(solid) + 10 CH4(g) + 4 H2O(g) → Co(CH3C(O)CHC(CH2)O)(acac)* + 17.5 H2(g)", "rev-vdW-DF2": 9.33, "r²SCAN+rVV10": 10.5, "optB88-vdW": 8.89, "RPBE": 13.45, "range": "4.56 eV, 43% of their mean size (1.61 eV without RPBE)", "signs": "agree"}, "in_rev-vdW-DF2": {"bonded": "Co to 3 Co and 4 Si; C to 1 Si; O to 1 Co and 1 Si; O to 1 Si (×2)", "bonds_to_the_slab_Å": {"Co1–Si(s)": [2.25, 2.33, 2.39, 2.41], "Co1–Co(s)": [2.43, 2.67, 2.71], "C2–Si(s)": [2.0], "O6–Si(s)": [1.79], "O6–Co(s)": [2.07], "O14–Si(s)": [1.89], "O20–Si(s)": [1.77]}, "own_bonds_Å": {"C2–C5": 1.45, "C5–O6": 1.35, "C5–C7": 1.39, "C7–C9": 1.39, "C9–C10": 1.49, "Co1–O14": 2.08, "C9–O14": 1.32, "C15–C19": 1.49, "C19–O20": 1.32, "C19–C21": 1.38, "C21–C23": 1.42, "C23–C24": 1.51, "Co1–O28": 1.95, "C23–O28": 1.27}, "bader_charge_e": -2.25, "bader_charges_e": {"Co1": 0.18, "C2": -0.49, "C5": 0.54, "O6": -1.3, "C7": -0.01, "C9": 0.66, "C10": 0.03, "O14": -1.26, "C15": 0.01, "C19": 0.66, "O20": -1.32, "C21": -0.04, "C23": 0.81, "C24": 0.0, "O28": -1.14}, "work_function_eV": {"clean": 5.15, "with_it": 3.75}, "d_band_centre_of_the_bonded_atoms_when_clean_eV": -1.25, "largest_move_of_a_slab_atom_Å": 0.44, "poses_and_their_eV_above_it_on_the_structures_mesh": [["Co to 3 Co and 4 Si; C to 1 Si; O to 1 Co and 1 Si; O to 1 Si (×2)", 0.0], ["Co to 3 Co and 4 Si; C to 1 Si (×2); O to 1 Si (×2); O to 1 Co and 1 Si", 0.26], ["Co to 3 Co and 4 Si; C to 1 Si; O to 1 Si (×2)", 0.3], ["Co to 1 Co and 1 Si; C to 1 Si (×3); C to 1 Co; O to 1 Si", 0.39], ["Co to 1 Co and 2 Si; C to 1 Co and 1 Si; C to 1 Co (×2); O to 1 Si (×2); C to 1 Si (×2)", 0.51], ["Co to 1 Co and 1 Si; C to 1 Si (×3); C to 1 Co and 1 Si (×2); O to 1 Si (×2)", 0.58]], "structure_Å": "Co1 0.00 0.00 0.85; C2 -1.64 5.63 1.92; H3 -1.10 6.30 2.60; H4 -2.73 5.81 1.95; C5 -1.32 4.23 2.08; O6 -1.98 3.41 1.23; C7 -0.34 3.71 2.92; H8 0.17 4.39 3.60; C9 -0.01 2.35 2.95; C10 1.05 1.79 3.82; H11 1.87 1.42 3.18; H12 1.44 2.55 4.51; H13 0.68 0.92 4.37; O14 -0.62 1.51 2.14; C15 -2.41 -4.07 3.27; H16 -3.22 -3.52 3.77; H17 -1.96 -4.79 3.97; H18 -2.87 -4.62 2.43; C19 -1.41 -3.10 2.74; O20 -1.92 -2.17 1.95; C21 -0.07 -3.15 3.08; H22 0.25 -4.01 3.66; C23 0.88 -2.10 2.92; C24 2.26 -2.29 3.51; H25 2.41 -3.29 3.93; H26 3.00 -2.11 2.71; H27 2.43 -1.53 4.28; O28 0.65 -0.96 2.42; Si(s) -0.21 0.19 -1.54; Co(s) 0.82 -1.69 -0.70; Co(s) -2.31 0.26 -0.55; Co(s) 0.79 2.06 -0.64; Si(s) 2.07 0.24 0.02; Si(s) -1.46 -1.72 0.29; Si(s) -1.24 2.00 0.42; Si(s) -1.28 6.00 -0.01; Co(s) -2.46 4.05 -0.68"}, "run_times": ["a search for a fragment's poses with the learned potential PET-MAD (172 atoms): 2,965 s on 16 vCPUs (AMD EPYC).", "relaxations with a learned potential, and not DFT (172 atoms): 56 s on one shared H100.", "rev-vdW-DF2 relaxation of a slab, 7 runs (144 to 172 atoms): 66 to 1,140 s each on 16 vCPUs (AMD EPYC).", "rev-vdW-DF2 single point on a slab, with a search for lower electronic states, 2 runs (144 atoms): 41 to 635 s each on 16 vCPUs (AMD EPYC).", "r²SCAN+rVV10 single point on a slab, with a search for lower electronic states, 2 runs (144 to 172 atoms): 256 to 375 s each on 16 vCPUs (AMD EPYC).", "optB88-vdW single point on a slab, with a search for lower electronic states, 2 runs (144 to 172 atoms): 76 to 168 s each on 16 vCPUs (AMD EPYC, Intel Xeon).", "RPBE single point on a slab, with a search for lower electronic states, 2 runs (144 to 172 atoms): 65 to 77 s each on 16 vCPUs (AMD EPYC).", "a run of the DFT code that needed more memory (172 atoms): 1,905 s on 16 vCPUs (Intel Xeon).", "rev-vdW-DF2 single point on a slab, with a search for lower electronic states (172 atoms): 705 s on 32 vCPUs (Intel Xeon).", "rev-vdW-DF2 force constants of an adsorbate by finite differences in the DFT code, 5 runs (172 atoms): 1,007 to 4,850 s each on 16 vCPUs (AMD EPYC, Intel Xeon)."]}